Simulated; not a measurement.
{"formula": "K2CeSbSe4", "space_group": "P2/m", "property": "electric field gradients and quadrupole couplings", "method": {"name": "r²SCAN+rVV10", "program": "dft", "known_error": "In our tests on 74 crystals, none a known magnet or with a U, 83 quadrupole couplings lay typically 10% from the measured ones, but small ones can be far off, and in four salts with nearly degenerate d orbitals Fe's Mössbauer splittings were mostly 1.6 to 3 times too large."}, "notes": ["The gradients are for atoms at rest. Vzz is the tensor's principal value of largest size. A coupling is the size of eQVzz/h, for the isotope's tabulated quadrupole moment Q (Stone, IAEA, INDC(NDS)-0833, 2021). A site's number counts its element's sites in the structure's order.", "Spin–orbit coupling is left out, which can move the gradients at and beside Ce and Sb. In our tests it moved some heavy elements' by next to nothing, and Bi's in Bi₂Se₃ by over half.", "The gradients are those of the magnetic state, whose order, uneven filling of the orbitals or slight distortion can give a site a gradient or an asymmetry that the structure's symmetry forbids. Where it makes a site's atoms differ, the largest is given. An NQR line leaves out the hyperfine field of that order, which would split it.", "The remaining notes are on the crystal's structure and ground state.", "r²SCAN leaves the 4f electron of trivalent Ce at the Fermi level, which can make an insulator a metal. A partly filled 4f shell has several states in r²SCAN, and a calculation can end in one that is up to 0.1 eV per atom above the lowest.", "Beside the open 4f shell of trivalent Ce, Eu or Yb, the gap in r²SCAN+rVV10 usually opens at the 4f levels, and was 4 to 8 times too narrow in our tests on five oxides.", "With spin–orbit coupling a gap in r²SCAN+rVV10 is usually too narrow, so it needn't be nearer the real one than the gap without.", "r²SCAN+rVV10 can choose the wrong magnetic order, or give one to a crystal that really has none."], "caution": "Some of these results are doubtful; see the notes after them.", "values": {"sites": {"K1": {"Vzz_1e21_V_per_m2": -1.06, "asymmetry": 0.17, "isotope": "39K", "quadrupole_coupling_size_MHz": 1.55, "highest_NQR_line_MHz": 0.78}, "K2": {"Vzz_1e21_V_per_m2": -1.38, "asymmetry": 0.15, "isotope": "39K", "quadrupole_coupling_size_MHz": 2.01, "highest_NQR_line_MHz": 1.01}, "Ce": {"Vzz_1e21_V_per_m2": null}, "Sb": {"Vzz_1e21_V_per_m2": -2.11, "asymmetry": 0.89, "Vzz_axis": "at 53° to its shortest bond (to Se)", "isotope": "121Sb", "quadrupole_coupling_size_MHz": 27.7, "highest_NQR_line_MHz": 7.45}, "Se1": {"Vzz_1e21_V_per_m2": 17.1, "asymmetry": 0.07}, "Se2": {"Vzz_1e21_V_per_m2": -17.8, "asymmetry": 0.26}}}, "structure": {"cell": {"a": 7.435, "b": 4.278, "c": 7.938, "beta": 108.02}, "sites": [["K", "1a", 0, 0, 0], ["K", "1e", 0.5, 0.5, 0], ["Ce", "1f", 0, 0.5, 0.5], ["Sb", "1g", 0.5, 0, 0.5], ["Se", "2m", 0.2448, 0, 0.7129], ["Se", "2n", 0.2694, 0.5, 0.2895]], "relaxed_in": "r²SCAN+rVV10", "starting_structure": "a calculated one from the Alexandria database"}, "ground_state": {"method": "r²SCAN+rVV10", "program": "dft", "energy_above_hull_meV_per_atom": 17, "magnetic_order": "antiferromagnetic", "kind_of_order_is_decided_in_this_method": false}, "notes_on_the_results": {"notes": ["In 10²¹ V/m², Vzz comes out as +4.09 (asymmetry 0.28) at Ce. That isn't given as a value, since the f shell may be partly filled, and this calculation can't be relied on for which of its orbitals are filled.", "By Löwdin's projections, Sb's p orbital along the axis of Vzz holds 0.79 electrons, and the two across it 0.77 each on average. These counts move charge from anions to cations, so they compare only between sites with like neighbours, and to about 0.03 electron. In our tests an imbalance of under 0.2 electron followed the gradient poorly.", "Where the asymmetry is near 1, Vzz's sign and axis say little.", "The remaining notes are on the crystal's structure and ground state.", "The magnetic order is undecided, since the lowest states are too close to rank with confidence."]}, "run_times": {"this_property": ["r²SCAN+rVV10 single point with electric field gradients (16 atoms, 192 k-points, spin-polarised): 6.1 min on 16 vCPUs (Intel Xeon).", "r²SCAN+rVV10 single point (16 atoms, 192 k-points, spin-polarised): 5.5 min on 16 vCPUs (Intel Xeon).", "Together these used 3.1 vCPU-hours."]}}